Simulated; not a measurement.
{"step": "AlH(acac)* → AlH* + acac*", "abbreviations": {"acac": "acetylacetonate, C5H7O2"}, "face": "NiAl(100)", "about": "Part of a network of reactions for the thermal atomic layer deposition of NiAl on itself. The slab was cut from the crystal at rev-vdW-DF2's lattice (a = 2.881 Å), and is 8.6 Å thick, with its lowest 57% of atoms held and Al outermost. In rev-vdW-DF2 its surface energy is 26% above that of the lowest face that was tried, (110), at chemical potentials midway between those of the film's equilibria with its two neighbouring solids. In rev-vdW-DF2's tests of this slab with Cl, CO and an adatom, a finer k-mesh than the energies' moved an energy of adsorption by up to 0.02 eV (1.4%), a wider cell (where the site was the same) by 0.007 eV (0.4%), and more held layers by 0.03 eV (1.9%), where the percentages are of those energies' mean size.", "method": "Plane-wave PAW DFT in our DFT code. rev-vdW-DF2 made the structures and vibrations, from starts that learned potentials proposed, and r²SCAN+rVV10, optB88-vdW and RPBE are single points on those structures. optB88-vdW is close kin to rev-vdW-DF2, so their agreement shows little, and RPBE has no dispersion, so it binds large fragments too weakly. A star marks what is adsorbed. Each fragment is alone in its cell on a clean face, where a film that grows is crowded and rough. Energies are electronic, with no zero-point energy unless they say so. The slab is Al48Ni36, with its lowest 48 atoms held, in a cell of 1.00 nm² by 25 Å, with a dipole correction. Its k-mesh is 2×2 shifted for structures and 3×3 shifted for energies, which are extrapolated from a Gaussian smearing of 0.2 eV. Each energy had a search for lower electronic states. rev-vdW-DF2's also tested for a magnet, and the other methods have spin only where it found one. Wavenumbers are with the slab held still, so by the reduced mass the stretch of a bond to one of its atoms is too low, by up to about half where that atom is much the lighter. Reactants and products are each at their lowest found, and apart, from runs that aren't among those timed here. Atoms count as bonded within 1.22 times the sum of their covalent radii plus 0.1 Å, and hollows of different stacking aren't told apart.", "search": "The learned potential PET-MAD began 32 scans, and refined the lowest, which it also tried at 24 other places. Another learned potential climbed from 32 copies of the lowest tops. DFT tried 2 of the lowest paths, and a lower one may exist. Moves between sites and conformers are taken to be faster than the step. One calculator jumped between all these structures, which is the likely cause of any warning on its trajectory's energy.", "known_errors": ["Against 15 barriers of small molecules on Ru, Rh, Ir and NiAl, derived from measurements (three are those of functionals that match molecular beams, one of them RPBE), the mean absolute error was 0.41 eV (46% of the mean size) in rev-vdW-DF2, 0.50 (55%) in r²SCAN+rVV10, 0.35 (39%) in optB88-vdW and 0.16 (18%) in RPBE. On average rev-vdW-DF2 put the 7 from the gas 0.56 eV (77%) too low, the 5 splittings on the surface 0.29 eV (31%) too low and the 3 recombinations 0.28 eV (22%) too high. In rev-vdW-DF2, 29 differences between them of over 0.2 eV (0.87 on average) were 58% off, and 86% had the right sign. So rev-vdW-DF2 missed our pass mark (0.2 eV and 25%, with differences under 50% off and 85% right in sign). RPBE met it. Trends between faces are barely tested. No measured case had a halogen, a precursor or a large ligand, or was on Mo or a silicide.", "In all 26 whole reactions that were checked against tabulated enthalpies (of metal halides, carbonyls and RuO₄), all four methods put the way from the gaseous precursor to the film too far uphill, by a mean 1.6 to 1.9 eV a molecule (47% to 57% of the mean size). Their spread doesn't show this error, and how it's shared among the steps is unknown.", "A random 162 steps were searched again on PET-MAD alone, about three times as hard and from another seed. In rev-vdW-DF2 its top was over 0.1 eV lower (about 14% of a typical barrier) in 24, and that much higher in 11. Only 10 of the lower ones were converged saddles that lead to the products, and those were at most 0.5 eV lower.", "As a test of the program alone, VASP made r²SCAN+rVV10 single points on the same structures for 1099 steps of smaller fragments without spin. Its barriers differed from our DFT code's by a mean 0.004 eV (0.6% of their mean size), and by at most 0.03."], "outcome": "The top is a saddle that was converged on DFT's forces, with a negative curvature along its mode. DFT relaxations from its two sides gave the structures before and after it. Those could stop at 0.05 eV/Å, so either may be a shelf and no true minimum.", "top_above_the_reactants_eV": {"rev-vdW-DF2": 0.84, "r²SCAN+rVV10": 1.0, "optB88-vdW": 0.85, "RPBE": 0.73, "range": "0.27 eV, 32% of their mean size (0.16 eV without RPBE)"}, "reaction_energy_eV": {"rev-vdW-DF2": -0.13, "r²SCAN+rVV10": -0.02, "optB88-vdW": -0.17, "RPBE": -0.25, "range": "0.23 eV, 161% of their mean size (0.15 eV without RPBE)", "signs": "too near zero to tell"}, "rates": {"about": "By transition-state theory, at kT/h over the highest in free energy of the top and the two sides, with no tunnelling, diffusion or count of equivalent paths. Where two fragments meet, a constant is per site, and is to be multiplied by both coverages. The adsorbate's atoms vibrate harmonically on a rigid slab, with imaginary modes and those under 50 cm⁻¹ raised to that, which understates the entropy of what is loosely bound.", "°C": [200, 300, 400], "forward": {"rev-vdW-DF2_zero_point_change_to_the_top_eV": -0.06, "rev-vdW-DF2_prefactor_over_the_top_at_300_°C_per_s": "1.5e+13", "log10_rate_constant_per_s": {"rev-vdW-DF2": [4.8, 6.3, 7.4], "r²SCAN+rVV10": [3.1, 4.9, 6.2], "optB88-vdW": [4.7, 6.2, 7.3], "RPBE": [6.0, 7.3, 8.2], "range": [2.9, 2.4, 2.0], "range_without_RPBE": [1.7, 1.4, 1.2]}}, "backward": {"rev-vdW-DF2_zero_point_change_to_the_top_eV": 0.03, "rev-vdW-DF2_prefactor_over_the_top_at_300_°C_per_s": "3.2e+13", "log10_rate_constant_per_s": {"rev-vdW-DF2": [2.8, 4.7, 6.0], "r²SCAN+rVV10": [2.3, 4.3, 5.7], "optB88-vdW": [2.3, 4.3, 5.7], "RPBE": [2.7, 4.6, 6.0], "range": [0.5, 0.4, 0.3], "range_without_RPBE": [0.5, 0.4, 0.3]}}}, "in_rev-vdW-DF2": {"apart": {"AlH(acac)*": "Al to 3 Al; C to 1 Al; O to 1 Al (×2)", "AlH*": "Al to 4 Al", "acac*": "C to 1 Al (×3); O to 2 Al (×2)"}, "along_the_path": {"before": {"eV_against_the_top_on_the_structures_mesh": -0.86, "parting_Al1–O15_Å": 1.88, "bonded": "Al to 3 Al; O to 1 Al (×2); C to 1 Al"}, "top": {"eV_against_the_top_on_the_structures_mesh": 0.0, "parting_Al1–O15_Å": 3.01, "bonded": "Al to 2 Al; O to 1 Al; C to 1 Al (×2); O to 2 Al"}, "after": {"eV_against_the_top_on_the_structures_mesh": -0.78, "parting_Al1–O15_Å": 4.9, "bonded": "Al to 4 Al; O to 1 Al; C to 1 Al (×2); O to 2 Al"}}, "at_the_top": {"bonds_to_the_slab_Å": {"Al1–Al(s)": [2.56, 2.57], "O7–Al(s)": [1.89], "C8–Al(s)": [2.21], "C10–Al(s)": [2.12], "O15–Al(s)": [1.82, 2.06]}, "own_bonds_Å": {"C2–C6": 1.5, "C6–O7": 1.3, "C6–C8": 1.42, "C8–C10": 1.53, "C10–C11": 1.52, "C10–O15": 1.5, "Al1–H16": 1.6}, "bader_charge_e": "not given, as its basins were doubtful", "work_function_eV": {"clean": 4.22, "with_it": 3.86}, "largest_move_of_a_slab_atom_Å": 0.26, "wavenumbers_cm-1": "31i 85 105 113 138 155 177 193 235 254 262 269 286 339 365 389 420 479 506 541 587 702 726 834 896 935 983 996 1002 1061 1099 1186 1338 1346 1374 1389 1416 1420 1429 1440 1795 2902 2927 2967 2984 2993 3017 3038", "structure_Å": "Al1 0.00 0.00 2.12; C2 5.45 0.03 3.33; H3 5.78 1.02 2.98; H4 6.32 -0.62 3.50; H5 4.94 0.17 4.29; C6 4.48 -0.58 2.37; O7 3.64 0.25 1.81; C8 4.54 -1.96 2.03; H9 5.29 -2.52 2.60; C10 3.30 -2.81 1.74; C11 2.81 -3.49 3.01; H12 1.90 -4.09 2.80; H13 3.58 -4.18 3.40; H14 2.56 -2.76 3.80; O15 2.21 -1.89 1.30; H16 0.24 -0.21 3.69; Al(s) 0.51 1.51 0.11; Al(s) -1.16 -0.97 0.06; Al(s) 2.80 -0.26 0.20; Al(s) 5.37 -1.75 -0.01; Al(s) 3.68 -4.06 0.07; Al(s) 1.23 -2.52 -0.11"}}, "run_times": ["a search for a fragment's poses with the learned potential PET-MAD (100 atoms): 616 s on 16 vCPUs (Intel Xeon).", "a search for a step's saddles with the learned potential PET-MAD (100 atoms): 1,614 s on 16 vCPUs (Intel Xeon).", "rev-vdW-DF2 search for a saddle and its ends in our DFT code, with the learned potential PET-MAD choosing the steps (100 atoms): 1,830 s on 16 vCPUs (Intel Xeon).", "rev-vdW-DF2 relaxation of a slab in our DFT code (84 atoms): 53 s on 16 vCPUs (Intel Xeon).", "rev-vdW-DF2 single point on a slab in our DFT code, with a search for lower electronic states, 3 runs (84 to 100 atoms): 25 to 516 s each on 16 vCPUs (AMD EPYC, Intel Xeon).", "r²SCAN+rVV10 single point on a slab in our DFT code, with a search for lower electronic states, 2 runs (84 to 100 atoms): 169 to 214 s each on 16 vCPUs (Intel Xeon).", "optB88-vdW single point on a slab in our DFT code, with a search for lower electronic states, 2 runs (84 to 100 atoms): 37 to 97 s each on 16 vCPUs (AMD EPYC, Intel Xeon).", "RPBE single point on a slab in our DFT code, with a search for lower electronic states, 2 runs (84 to 100 atoms): 58 to 100 s each on 16 vCPUs (Intel Xeon).", "searches for saddles and their ends with a learned potential, and not DFT (100 atoms): 34 s on one shared H100.", "rev-vdW-DF2 force constants of an adsorbate by finite differences in our DFT code, 3 runs (100 atoms): 410 to 1,491 s each on 16 vCPUs (AMD EPYC, Intel Xeon)."]}